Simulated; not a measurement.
{"series": "On LiF(100), a compound of Si hands one Cl to one Li atom, and leaves with one of the surface's halogen atoms", "what_changes": "the ligands that stay", "about": "These values are gathered from the members' own records, and the series may have further members that aren't given here. A pair of members is compared in the methods that have both. The methods disagree on it if two put it in opposite orders, each by more than any stated margin, and it's otherwise too close to tell if one is within that margin. Signs are counted likewise. A percentage is null where the mean size is within the margin. Agreement between methods doesn't show that they're right.", "quantities": [{"quantity": "the barrier from the lowest earlier minimum on the surface to the saddle, in eV", "methods_and_checks": ["A model of a step in thermal atomic layer etching. Materials and reagents are varied systematically, so this pair needn't be a known or workable etch. A star marks what is bound to the surface. Each gas is the one written molecule, though some would condense or form dimers, as those of Al and Ga do strongly. Plane-wave PAW DFT on slabs in the DFT code, with no zero-point terms. A learned potential proposed the structures, r²SCAN+rVV10 converged them, and any other method is a single point on those. This sort missed our check against the temperatures at which chlorosilanes begin to exchange Cl for F on fluoride powders, which tests only an order. Over 14 cases, the path's highest point over the free reagent in r²SCAN+rVV10 put 16 of 22 like pairs (73%) in the measured order, where the mark was 75% and chance gives 50%. No other reagent or sort of surface was tested. Si(CH₃)₄, which doesn't react, lay above SiCl₄ on 5 of the 5 fluorides that have both values, where the mark was 5 of 6. No single step's measured barrier was found. RPBE has no dispersion term, so can put a state that dispersion binds, as it does a large adsorbed molecule, far too high. The methods' agreement is therefore also counted without it. A search with twice the effort and another seed led DFT to a highest saddle or a product over 0.1 eV lower in 8 of 28 repeated cases (by up to 1.19 eV), and to another sort of outcome in 3. On bare oxides alone, it found a lower one in 4 of 7. "], "members": [{"member": "SiCl(CH₃)₃", "note": "F* + SiCl(CH₃)₃ → Cl* + SiF(CH₃)₃. Si goes to a bridging F of the same Li atom. In r²SCAN+rVV10 this path's own products lie 0.6 eV above the saddle. Its path ends far above the lowest product."}, {"member": "SiCl₂(CH₃)₂", "note": "F* + SiCl₂(CH₃)₂ → Cl* + SiFCl(CH₃)₂. Si goes to a bridging F that isn't bonded to that Li atom. In r²SCAN+rVV10 this path's own products lie 1.0 eV above the saddle. Its path ends far above the lowest product."}, {"member": "SiCl₃(CH₃)", "note": "F* + SiCl₃(CH₃) → Cl* + SiFCl₂(CH₃). Si goes to a bridging F of the same Li atom. In r²SCAN+rVV10 this path's own products lie 0.9 eV above the saddle. In r²SCAN+rVV10 another proposed path, which wasn't followed, has a saddle 0.2 eV lower. Its path ends far above the lowest product."}, {"member": "SiCl₄", "note": "F* + SiCl₄ → Cl* + SiFCl₃. Si goes to a bridging F of the same Li atom. The Si–F bond is already made at the path's start, so its saddle is only a later part's, and an earlier one may lie higher. No path was converged up to one of its minima, so a higher saddle may lie there. In r²SCAN+rVV10 another proposed path, which wasn't followed, has a saddle 0.4 eV lower. Its own record lists a doubt.", "r²SCAN+rVV10": 0.98, "HSE06-D3(BJ)": 0.93, "rev-vdW-DF2": 0.99, "RPBE": 1.06, "ωB97M-V": 0.98}, {"member": "SiFCl₃", "note": "F* + SiFCl₃ → Cl* + SiF₂Cl₂. Si goes to a bridging F of the same Li atom. In r²SCAN+rVV10 another proposed path, which the kept run didn't follow, has a saddle 0.5 eV lower. Its own record lists a doubt. Its saddle is very loose, or another motion's.", "r²SCAN+rVV10": 0.85, "HSE06-D3(BJ)": 0.8, "rev-vdW-DF2": 0.85, "RPBE": 0.88, "ωB97M-V": 0.86}, {"member": "SiF₂Cl₂", "note": "F* + SiF₂Cl₂ → Cl* + SiF₃Cl. Si goes to a bridging F that isn't bonded to that Li atom. In r²SCAN+rVV10 another proposed path, which wasn't followed, has a saddle 0.6 eV lower. Its own record lists a doubt.", "r²SCAN+rVV10": 0.76, "HSE06-D3(BJ)": 0.71, "rev-vdW-DF2": 0.88, "RPBE": 1.21, "ωB97M-V": 0.79}, {"member": "SiF₃Cl", "note": "F* + SiF₃Cl → Cl* + SiF₄. Si goes to a bridging F that isn't bonded to that Li atom. In r²SCAN+rVV10 another proposed path, which wasn't followed, has a saddle 0.6 eV lower. Its own record lists a doubt.", "r²SCAN+rVV10": 0.64, "HSE06-D3(BJ)": 0.62, "rev-vdW-DF2": 0.7, "RPBE": 0.86, "ωB97M-V": 0.65}, {"member": "SiHCl(CH₃)₂", "note": "F* + SiHCl(CH₃)₂ → Cl* + SiHF(CH₃)₂. Si goes to a bridging F that isn't bonded to that Li atom. In r²SCAN+rVV10 this path's own products lie 1.0 eV above the saddle. Its path ends far above the lowest product."}, {"member": "SiHCl₃", "note": "F* + SiHCl₃ → Cl* + SiHFCl₂. Si goes to a bridging F of the same Li atom. Its own record lists a doubt. Its saddle is very loose, or another motion's.", "r²SCAN+rVV10": 0.82, "HSE06-D3(BJ)": 0.76, "rev-vdW-DF2": 0.82, "RPBE": 0.86, "ωB97M-V": 0.82}, {"member": "SiH₂Cl₂", "note": "F* + SiH₂Cl₂ → Cl* + SiH₂FCl. Si goes to a bridging F of the same Li atom. The Si–F bond forms before the path's start. A rough scan in DFT found no higher saddle on the way into that adduct. No path was converged up to one of its minima, so a higher saddle may lie there. In r²SCAN+rVV10 another proposed path, which the kept run didn't follow, has a saddle 0.4 eV lower. Its own record lists a doubt. Its saddle is very loose, or another motion's.", "r²SCAN+rVV10": 1.05, "HSE06-D3(BJ)": 1.0, "rev-vdW-DF2": 1.05, "RPBE": 1.08, "ωB97M-V": 1.07}], "agreement": {"margin": 0.03, "all methods but RPBE": {"on_each_member's_sign": {"agree": 6, "disagree": 0}, "on_each_pair's_order": {"agree": 12, "disagree": 1, "too_close_to_tell": 2}}, "all methods": {"on_each_member's_sign": {"agree": 6, "disagree": 0}, "on_each_pair's_order": {"agree": 7, "disagree": 4, "too_close_to_tell": 4}}, "HSE06-D3(BJ) against r²SCAN+rVV10": {"on_each_member's_sign": {"agree": 6, "disagree": 0}, "on_each_pair's_order": {"agree": 14, "disagree": 0, "too_close_to_tell": 1}, "mean_difference": -0.0467, "mean_absolute_difference_as_percent_of_the_mean_size": 5.5, "mean_absolute_difference_in_changes_between_members_as_percent_of_their_mean_size": 7.3}, "rev-vdW-DF2 against r²SCAN+rVV10": {"on_each_member's_sign": {"agree": 6, "disagree": 0}, "on_each_pair's_order": {"agree": 12, "disagree": 1, "too_close_to_tell": 2}, "mean_difference": 0.0317, "mean_absolute_difference_as_percent_of_the_mean_size": 3.7, "mean_absolute_difference_in_changes_between_members_as_percent_of_their_mean_size": 28.8}, "ωB97M-V against r²SCAN+rVV10": {"on_each_member's_sign": {"agree": 6, "disagree": 0}, "on_each_pair's_order": {"agree": 13, "disagree": 0, "too_close_to_tell": 2}, "mean_difference": 0.0117, "mean_absolute_difference_as_percent_of_the_mean_size": 1.4, "mean_absolute_difference_in_changes_between_members_as_percent_of_their_mean_size": 7.7}, "RPBE against r²SCAN+rVV10": {"on_each_member's_sign": {"agree": 6, "disagree": 0}, "on_each_pair's_order": {"agree": 7, "disagree": 4, "too_close_to_tell": 4}, "mean_difference": 0.142, "mean_absolute_difference_as_percent_of_the_mean_size": 16.7, "mean_absolute_difference_in_changes_between_members_as_percent_of_their_mean_size": 98.9}}}, {"quantity": "the largest rise on the whole way from the reactants to the products, any desorption included, in eV", "methods_and_checks": ["A model of a step in thermal atomic layer etching. Materials and reagents are varied systematically, so this pair needn't be a known or workable etch. A star marks what is bound to the surface. Each gas is the one written molecule, though some would condense or form dimers, as those of Al and Ga do strongly. Plane-wave PAW DFT on slabs in the DFT code, with no zero-point terms. A learned potential proposed the structures, r²SCAN+rVV10 converged them, and any other method is a single point on those. This sort missed our check against the temperatures at which chlorosilanes begin to exchange Cl for F on fluoride powders, which tests only an order. Over 14 cases, the path's highest point over the free reagent in r²SCAN+rVV10 put 16 of 22 like pairs (73%) in the measured order, where the mark was 75% and chance gives 50%. No other reagent or sort of surface was tested. Si(CH₃)₄, which doesn't react, lay above SiCl₄ on 5 of the 5 fluorides that have both values, where the mark was 5 of 6. No single step's measured barrier was found. RPBE has no dispersion term, so can put a state that dispersion binds, as it does a large adsorbed molecule, far too high. The methods' agreement is therefore also counted without it. A search with twice the effort and another seed led DFT to a highest saddle or a product over 0.1 eV lower in 8 of 28 repeated cases (by up to 1.19 eV), and to another sort of outcome in 3. On bare oxides alone, it found a lower one in 4 of 7. "], "members": [{"member": "SiCl(CH₃)₃", "note": "F* + SiCl(CH₃)₃ → Cl* + SiF(CH₃)₃. Si goes to a bridging F of the same Li atom. In r²SCAN+rVV10 this path's own products lie 0.6 eV above the saddle. Its path ends far above the lowest product."}, {"member": "SiCl₂(CH₃)₂", "note": "F* + SiCl₂(CH₃)₂ → Cl* + SiFCl(CH₃)₂. Si goes to a bridging F that isn't bonded to that Li atom. In r²SCAN+rVV10 this path's own products lie 1.0 eV above the saddle. Its path ends far above the lowest product."}, {"member": "SiCl₃(CH₃)", "note": "F* + SiCl₃(CH₃) → Cl* + SiFCl₂(CH₃). Si goes to a bridging F of the same Li atom. In r²SCAN+rVV10 this path's own products lie 0.9 eV above the saddle. In r²SCAN+rVV10 another proposed path, which wasn't followed, has a saddle 0.2 eV lower. Its path ends far above the lowest product."}, {"member": "SiCl₄", "note": "F* + SiCl₄ → Cl* + SiFCl₃. Si goes to a bridging F of the same Li atom. The Si–F bond is already made at the path's start, so its saddle is only a later part's, and an earlier one may lie higher. No path was converged up to one of its minima, so a higher saddle may lie there. In r²SCAN+rVV10 another proposed path, which wasn't followed, has a saddle 0.4 eV lower. Its own record lists a doubt.", "r²SCAN+rVV10": 0.98, "HSE06-D3(BJ)": 0.93, "rev-vdW-DF2": 0.99, "RPBE": 1.33, "ωB97M-V": 0.98}, {"member": "SiFCl₃", "note": "F* + SiFCl₃ → Cl* + SiF₂Cl₂. Si goes to a bridging F of the same Li atom. In r²SCAN+rVV10 another proposed path, which the kept run didn't follow, has a saddle 0.5 eV lower. Its own record lists a doubt. Its saddle is very loose, or another motion's.", "r²SCAN+rVV10": 0.85, "HSE06-D3(BJ)": 0.8, "rev-vdW-DF2": 0.85, "RPBE": 1.15, "ωB97M-V": 0.86}, {"member": "SiF₂Cl₂", "note": "F* + SiF₂Cl₂ → Cl* + SiF₃Cl. Si goes to a bridging F that isn't bonded to that Li atom. In r²SCAN+rVV10 another proposed path, which wasn't followed, has a saddle 0.6 eV lower. Its own record lists a doubt.", "r²SCAN+rVV10": 0.76, "HSE06-D3(BJ)": 0.71, "rev-vdW-DF2": 0.88, "RPBE": 1.44, "ωB97M-V": 0.79}, {"member": "SiF₃Cl", "note": "F* + SiF₃Cl → Cl* + SiF₄. Si goes to a bridging F that isn't bonded to that Li atom. In r²SCAN+rVV10 another proposed path, which wasn't followed, has a saddle 0.6 eV lower. Its own record lists a doubt.", "r²SCAN+rVV10": 0.64, "HSE06-D3(BJ)": 0.62, "rev-vdW-DF2": 0.7, "RPBE": 1.33, "ωB97M-V": 0.65}, {"member": "SiHCl(CH₃)₂", "note": "F* + SiHCl(CH₃)₂ → Cl* + SiHF(CH₃)₂. Si goes to a bridging F that isn't bonded to that Li atom. In r²SCAN+rVV10 this path's own products lie 1.0 eV above the saddle. Its path ends far above the lowest product."}, {"member": "SiHCl₃", "note": "F* + SiHCl₃ → Cl* + SiHFCl₂. Si goes to a bridging F of the same Li atom. Its own record lists a doubt. Its saddle is very loose, or another motion's.", "r²SCAN+rVV10": 0.82, "HSE06-D3(BJ)": 0.76, "rev-vdW-DF2": 0.82, "RPBE": 1.1, "ωB97M-V": 0.82}, {"member": "SiH₂Cl₂", "note": "F* + SiH₂Cl₂ → Cl* + SiH₂FCl. Si goes to a bridging F of the same Li atom. The Si–F bond forms before the path's start. A rough scan in DFT found no higher saddle on the way into that adduct. No path was converged up to one of its minima, so a higher saddle may lie there. In r²SCAN+rVV10 another proposed path, which the kept run didn't follow, has a saddle 0.4 eV lower. Its own record lists a doubt. Its saddle is very loose, or another motion's.", "r²SCAN+rVV10": 1.05, "HSE06-D3(BJ)": 1.0, "rev-vdW-DF2": 1.05, "RPBE": 1.28, "ωB97M-V": 1.07}], "agreement": {"margin": 0.03, "all methods but RPBE": {"on_each_member's_sign": {"agree": 6, "disagree": 0}, "on_each_pair's_order": {"agree": 12, "disagree": 1, "too_close_to_tell": 2}}, "all methods": {"on_each_member's_sign": {"agree": 6, "disagree": 0}, "on_each_pair's_order": {"agree": 5, "disagree": 8, "too_close_to_tell": 2}}, "HSE06-D3(BJ) against r²SCAN+rVV10": {"on_each_member's_sign": {"agree": 6, "disagree": 0}, "on_each_pair's_order": {"agree": 14, "disagree": 0, "too_close_to_tell": 1}, "mean_difference": -0.0467, "mean_absolute_difference_as_percent_of_the_mean_size": 5.5, "mean_absolute_difference_in_changes_between_members_as_percent_of_their_mean_size": 7.3}, "rev-vdW-DF2 against r²SCAN+rVV10": {"on_each_member's_sign": {"agree": 6, "disagree": 0}, "on_each_pair's_order": {"agree": 12, "disagree": 1, "too_close_to_tell": 2}, "mean_difference": 0.0317, "mean_absolute_difference_as_percent_of_the_mean_size": 3.7, "mean_absolute_difference_in_changes_between_members_as_percent_of_their_mean_size": 28.8}, "ωB97M-V against r²SCAN+rVV10": {"on_each_member's_sign": {"agree": 6, "disagree": 0}, "on_each_pair's_order": {"agree": 13, "disagree": 0, "too_close_to_tell": 2}, "mean_difference": 0.0117, "mean_absolute_difference_as_percent_of_the_mean_size": 1.4, "mean_absolute_difference_in_changes_between_members_as_percent_of_their_mean_size": 7.7}, "RPBE against r²SCAN+rVV10": {"on_each_member's_sign": {"agree": 6, "disagree": 0}, "on_each_pair's_order": {"agree": 5, "disagree": 8, "too_close_to_tell": 2}, "mean_difference": 0.422, "mean_absolute_difference_as_percent_of_the_mean_size": 49.6, "mean_absolute_difference_in_changes_between_members_as_percent_of_their_mean_size": 129.6}}}, {"quantity": "the saddle's energy from the gas, in eV", "methods_and_checks": ["A model of a step in thermal atomic layer etching. Materials and reagents are varied systematically, so this pair needn't be a known or workable etch. A star marks what is bound to the surface. Each gas is the one written molecule, though some would condense or form dimers, as those of Al and Ga do strongly. Plane-wave PAW DFT on slabs in the DFT code, with no zero-point terms. A learned potential proposed the structures, r²SCAN+rVV10 converged them, and any other method is a single point on those. This sort missed our check against the temperatures at which chlorosilanes begin to exchange Cl for F on fluoride powders, which tests only an order. Over 14 cases, the path's highest point over the free reagent in r²SCAN+rVV10 put 16 of 22 like pairs (73%) in the measured order, where the mark was 75% and chance gives 50%. No other reagent or sort of surface was tested. Si(CH₃)₄, which doesn't react, lay above SiCl₄ on 5 of the 5 fluorides that have both values, where the mark was 5 of 6. No single step's measured barrier was found. RPBE has no dispersion term, so can put a state that dispersion binds, as it does a large adsorbed molecule, far too high. The methods' agreement is therefore also counted without it. A search with twice the effort and another seed led DFT to a highest saddle or a product over 0.1 eV lower in 8 of 28 repeated cases (by up to 1.19 eV), and to another sort of outcome in 3. On bare oxides alone, it found a lower one in 4 of 7. "], "members": [{"member": "SiCl(CH₃)₃", "note": "F* + SiCl(CH₃)₃ → Cl* + SiF(CH₃)₃. Si goes to a bridging F of the same Li atom. In r²SCAN+rVV10 this path's own products lie 0.6 eV above the saddle. Its path ends far above the lowest product."}, {"member": "SiCl₂(CH₃)₂", "note": "F* + SiCl₂(CH₃)₂ → Cl* + SiFCl(CH₃)₂. Si goes to a bridging F that isn't bonded to that Li atom. In r²SCAN+rVV10 this path's own products lie 1.0 eV above the saddle. Its path ends far above the lowest product."}, {"member": "SiCl₃(CH₃)", "note": "F* + SiCl₃(CH₃) → Cl* + SiFCl₂(CH₃). Si goes to a bridging F of the same Li atom. In r²SCAN+rVV10 this path's own products lie 0.9 eV above the saddle. In r²SCAN+rVV10 another proposed path, which wasn't followed, has a saddle 0.2 eV lower. Its path ends far above the lowest product."}, {"member": "SiCl₄", "note": "F* + SiCl₄ → Cl* + SiFCl₃. Si goes to a bridging F of the same Li atom. The Si–F bond is already made at the path's start, so its saddle is only a later part's, and an earlier one may lie higher. No path was converged up to one of its minima, so a higher saddle may lie there. In r²SCAN+rVV10 another proposed path, which wasn't followed, has a saddle 0.4 eV lower. Its own record lists a doubt.", "r²SCAN+rVV10": 0.57, "HSE06-D3(BJ)": 0.28, "rev-vdW-DF2": 0.69, "RPBE": 1.33, "ωB97M-V": 0.59}, {"member": "SiFCl₃", "note": "F* + SiFCl₃ → Cl* + SiF₂Cl₂. Si goes to a bridging F of the same Li atom. In r²SCAN+rVV10 another proposed path, which the kept run didn't follow, has a saddle 0.5 eV lower. Its own record lists a doubt. Its saddle is very loose, or another motion's.", "r²SCAN+rVV10": 0.42, "HSE06-D3(BJ)": 0.2, "rev-vdW-DF2": 0.55, "RPBE": 1.15, "ωB97M-V": 0.45}, {"member": "SiF₂Cl₂", "note": "F* + SiF₂Cl₂ → Cl* + SiF₃Cl. Si goes to a bridging F that isn't bonded to that Li atom. In r²SCAN+rVV10 another proposed path, which wasn't followed, has a saddle 0.6 eV lower. Its own record lists a doubt.", "r²SCAN+rVV10": 0.32, "HSE06-D3(BJ)": 0.16, "rev-vdW-DF2": 0.6, "RPBE": 1.44, "ωB97M-V": 0.38}, {"member": "SiF₃Cl", "note": "F* + SiF₃Cl → Cl* + SiF₄. Si goes to a bridging F that isn't bonded to that Li atom. In r²SCAN+rVV10 another proposed path, which wasn't followed, has a saddle 0.6 eV lower. Its own record lists a doubt.", "r²SCAN+rVV10": 0.23, "HSE06-D3(BJ)": 0.13, "rev-vdW-DF2": 0.52, "RPBE": 1.33, "ωB97M-V": 0.32}, {"member": "SiHCl(CH₃)₂", "note": "F* + SiHCl(CH₃)₂ → Cl* + SiHF(CH₃)₂. Si goes to a bridging F that isn't bonded to that Li atom. In r²SCAN+rVV10 this path's own products lie 1.0 eV above the saddle. Its path ends far above the lowest product."}, {"member": "SiHCl₃", "note": "F* + SiHCl₃ → Cl* + SiHFCl₂. Si goes to a bridging F of the same Li atom. Its own record lists a doubt. Its saddle is very loose, or another motion's.", "r²SCAN+rVV10": 0.43, "HSE06-D3(BJ)": 0.16, "rev-vdW-DF2": 0.54, "RPBE": 1.1, "ωB97M-V": 0.45}, {"member": "SiH₂Cl₂", "note": "F* + SiH₂Cl₂ → Cl* + SiH₂FCl. Si goes to a bridging F of the same Li atom. The Si–F bond forms before the path's start. A rough scan in DFT found no higher saddle on the way into that adduct. No path was converged up to one of its minima, so a higher saddle may lie there. In r²SCAN+rVV10 another proposed path, which the kept run didn't follow, has a saddle 0.4 eV lower. Its own record lists a doubt. Its saddle is very loose, or another motion's.", "r²SCAN+rVV10": 0.7, "HSE06-D3(BJ)": 0.48, "rev-vdW-DF2": 0.8, "RPBE": 1.28, "ωB97M-V": 0.73}], "agreement": {"margin": 0.03, "all methods but RPBE": {"on_each_member's_sign": {"agree": 6, "disagree": 0}, "on_each_pair's_order": {"agree": 9, "disagree": 2, "too_close_to_tell": 4}}, "all methods": {"on_each_member's_sign": {"agree": 6, "disagree": 0}, "on_each_pair's_order": {"agree": 4, "disagree": 8, "too_close_to_tell": 3}}, "HSE06-D3(BJ) against r²SCAN+rVV10": {"on_each_member's_sign": {"agree": 6, "disagree": 0}, "on_each_pair's_order": {"agree": 11, "disagree": 0, "too_close_to_tell": 4}, "mean_difference": -0.21, "mean_absolute_difference_as_percent_of_the_mean_size": 47.2, "mean_absolute_difference_in_changes_between_members_as_percent_of_their_mean_size": 41.2}, "rev-vdW-DF2 against r²SCAN+rVV10": {"on_each_member's_sign": {"agree": 6, "disagree": 0}, "on_each_pair's_order": {"agree": 10, "disagree": 2, "too_close_to_tell": 3}, "mean_difference": 0.172, "mean_absolute_difference_as_percent_of_the_mean_size": 38.6, "mean_absolute_difference_in_changes_between_members_as_percent_of_their_mean_size": 47.3}, "ωB97M-V against r²SCAN+rVV10": {"on_each_member's_sign": {"agree": 6, "disagree": 0}, "on_each_pair's_order": {"agree": 14, "disagree": 0, "too_close_to_tell": 1}, "mean_difference": 0.0417, "mean_absolute_difference_as_percent_of_the_mean_size": 9.4, "mean_absolute_difference_in_changes_between_members_as_percent_of_their_mean_size": 15.1}, "RPBE against r²SCAN+rVV10": {"on_each_member's_sign": {"agree": 6, "disagree": 0}, "on_each_pair's_order": {"agree": 5, "disagree": 8, "too_close_to_tell": 2}, "mean_difference": 0.827, "mean_absolute_difference_as_percent_of_the_mean_size": 185.8, "mean_absolute_difference_in_changes_between_members_as_percent_of_their_mean_size": 129.3}}}, {"quantity": "the adsorption energy, in eV", "methods_and_checks": ["A model of a step in thermal atomic layer etching. Materials and reagents are varied systematically, so this pair needn't be a known or workable etch. A star marks what is bound to the surface. Each gas is the one written molecule, though some would condense or form dimers, as those of Al and Ga do strongly. Plane-wave PAW DFT on slabs in the DFT code, with no zero-point terms. A learned potential proposed the structures, r²SCAN+rVV10 converged them, and any other method is a single point on those. This sort missed our check against the temperatures at which chlorosilanes begin to exchange Cl for F on fluoride powders, which tests only an order. Over 14 cases, the path's highest point over the free reagent in r²SCAN+rVV10 put 16 of 22 like pairs (73%) in the measured order, where the mark was 75% and chance gives 50%. No other reagent or sort of surface was tested. Si(CH₃)₄, which doesn't react, lay above SiCl₄ on 5 of the 5 fluorides that have both values, where the mark was 5 of 6. No single step's measured barrier was found. RPBE has no dispersion term, so can put a state that dispersion binds, as it does a large adsorbed molecule, far too high. The methods' agreement is therefore also counted without it. A search with twice the effort and another seed led DFT to a highest saddle or a product over 0.1 eV lower in 8 of 28 repeated cases (by up to 1.19 eV), and to another sort of outcome in 3. On bare oxides alone, it found a lower one in 4 of 7. "], "members": [{"member": "SiCl(CH₃)₃", "note": "F* + SiCl(CH₃)₃ → Cl* + SiF(CH₃)₃. Its own record lists a doubt.", "r²SCAN+rVV10": -0.36, "HSE06-D3(BJ)": -0.59, "rev-vdW-DF2": -0.28, "RPBE": 0.25, "ωB97M-V": -0.35}, {"member": "SiCl₂(CH₃)₂", "note": "F* + SiCl₂(CH₃)₂ → Cl* + SiFCl(CH₃)₂. Its own record lists a doubt.", "r²SCAN+rVV10": -0.4, "HSE06-D3(BJ)": -0.62, "rev-vdW-DF2": -0.31, "RPBE": 0.24, "ωB97M-V": -0.39}, {"member": "SiCl₃(CH₃)", "note": "F* + SiCl₃(CH₃) → Cl* + SiFCl₂(CH₃). Its own record lists a doubt.", "r²SCAN+rVV10": -0.4, "HSE06-D3(BJ)": -0.63, "rev-vdW-DF2": -0.3, "RPBE": 0.28, "ωB97M-V": -0.39}, {"member": "SiCl₄", "note": "F* + SiCl₄ → Cl* + SiFCl₃. Its own record lists a doubt.", "r²SCAN+rVV10": -0.41, "HSE06-D3(BJ)": -0.65, "rev-vdW-DF2": -0.3, "RPBE": 0.27, "ωB97M-V": -0.4}, {"member": "SiFCl₃", "note": "F* + SiFCl₃ → Cl* + SiF₂Cl₂. Its own record lists a doubt.", "r²SCAN+rVV10": -0.43, "HSE06-D3(BJ)": -0.61, "rev-vdW-DF2": -0.3, "RPBE": 0.26, "ωB97M-V": -0.41}, {"member": "SiF₂Cl₂", "note": "F* + SiF₂Cl₂ → Cl* + SiF₃Cl. Its own record lists a doubt.", "r²SCAN+rVV10": -0.45, "HSE06-D3(BJ)": -0.55, "rev-vdW-DF2": -0.28, "RPBE": 0.24, "ωB97M-V": -0.4}, {"member": "SiF₃Cl", "note": "F* + SiF₃Cl → Cl* + SiF₄. The gas is bound as an adduct, by its Si to the surface's F. Its own record lists a doubt.", "r²SCAN+rVV10": -0.41, "HSE06-D3(BJ)": -0.49, "rev-vdW-DF2": -0.18, "RPBE": 0.48, "ωB97M-V": -0.33}, {"member": "SiHCl(CH₃)₂", "note": "F* + SiHCl(CH₃)₂ → Cl* + SiHF(CH₃)₂. Its own record lists a doubt.", "r²SCAN+rVV10": -0.37, "HSE06-D3(BJ)": -0.57, "rev-vdW-DF2": -0.28, "RPBE": 0.22, "ωB97M-V": -0.37}, {"member": "SiHCl₃", "note": "F* + SiHCl₃ → Cl* + SiHFCl₂. Its own record lists a doubt.", "r²SCAN+rVV10": -0.38, "HSE06-D3(BJ)": -0.6, "rev-vdW-DF2": -0.28, "RPBE": 0.24, "ωB97M-V": -0.38}, {"member": "SiH₂Cl₂", "note": "F* + SiH₂Cl₂ → Cl* + SiH₂FCl. Its own record lists a doubt.", "r²SCAN+rVV10": -0.35, "HSE06-D3(BJ)": -0.52, "rev-vdW-DF2": -0.25, "RPBE": 0.2, "ωB97M-V": -0.34}], "agreement": {"margin": 0.03, "all methods but RPBE": {"on_each_member's_sign": {"agree": 10, "disagree": 0}, "on_each_pair's_order": {"agree": 5, "disagree": 8, "too_close_to_tell": 32}}, "all methods": {"on_each_member's_sign": {"agree": 0, "disagree": 10}, "on_each_pair's_order": {"agree": 1, "disagree": 18, "too_close_to_tell": 26}}, "HSE06-D3(BJ) against r²SCAN+rVV10": {"on_each_member's_sign": {"agree": 10, "disagree": 0}, "on_each_pair's_order": {"agree": 9, "disagree": 7, "too_close_to_tell": 29}, "mean_difference": -0.187, "mean_absolute_difference_as_percent_of_the_mean_size": 47.2, "mean_absolute_difference_in_changes_between_members_as_percent_of_their_mean_size": 166.1}, "rev-vdW-DF2 against r²SCAN+rVV10": {"on_each_member's_sign": {"agree": 10, "disagree": 0}, "on_each_pair's_order": {"agree": 5, "disagree": 3, "too_close_to_tell": 37}, "mean_difference": 0.12, "mean_absolute_difference_as_percent_of_the_mean_size": 30.3, "mean_absolute_difference_in_changes_between_members_as_percent_of_their_mean_size": 127.4}, "ωB97M-V against r²SCAN+rVV10": {"on_each_member's_sign": {"agree": 10, "disagree": 0}, "on_each_pair's_order": {"agree": 12, "disagree": 1, "too_close_to_tell": 32}, "mean_difference": 0.02, "mean_absolute_difference_as_percent_of_the_mean_size": 5.1, "mean_absolute_difference_in_changes_between_members_as_percent_of_their_mean_size": 66.7}, "RPBE against r²SCAN+rVV10": {"on_each_member's_sign": {"agree": 0, "disagree": 10}, "on_each_pair's_order": {"agree": 2, "disagree": 10, "too_close_to_tell": 33}, "mean_difference": 0.664, "mean_absolute_difference_as_percent_of_the_mean_size": 167.7, "mean_absolute_difference_in_changes_between_members_as_percent_of_their_mean_size": 260.7}}}, {"quantity": "the reaction energy, in eV", "methods_and_checks": ["A model of a step in thermal atomic layer etching. Materials and reagents are varied systematically, so this pair needn't be a known or workable etch. A star marks what is bound to the surface. Each gas is the one written molecule, though some would condense or form dimers, as those of Al and Ga do strongly. Plane-wave PAW DFT on slabs in the DFT code, with no zero-point terms. A learned potential proposed the structures, r²SCAN+rVV10 converged them, and any other method is a single point on those. This sort missed our check against the temperatures at which chlorosilanes begin to exchange Cl for F on fluoride powders, which tests only an order. Over 14 cases, the path's highest point over the free reagent in r²SCAN+rVV10 put 16 of 22 like pairs (73%) in the measured order, where the mark was 75% and chance gives 50%. No other reagent or sort of surface was tested. Si(CH₃)₄, which doesn't react, lay above SiCl₄ on 5 of the 5 fluorides that have both values, where the mark was 5 of 6. No single step's measured barrier was found. RPBE has no dispersion term, so can put a state that dispersion binds, as it does a large adsorbed molecule, far too high. The methods' agreement is therefore also counted without it. A search with twice the effort and another seed led DFT to a highest saddle or a product over 0.1 eV lower in 8 of 28 repeated cases (by up to 1.19 eV), and to another sort of outcome in 3. On bare oxides alone, it found a lower one in 4 of 7. "], "members": [{"member": "SiCl(CH₃)₃", "note": "F* + SiCl(CH₃)₃ → Cl* + SiF(CH₃)₃. The surface after is in the lowest form that was found with the ligand on that atom, and not the path's own. Its own record lists a doubt.", "r²SCAN+rVV10": -0.1, "rev-vdW-DF2": 0.01, "RPBE": 0.11, "HSE06-D3(BJ)": -0.2, "ωB97M-V": -0.13}, {"member": "SiCl₂(CH₃)₂", "note": "F* + SiCl₂(CH₃)₂ → Cl* + SiFCl(CH₃)₂. The surface after is in the lowest form that was found with the ligand on that atom, and not the path's own. Its own record lists a doubt.", "r²SCAN+rVV10": -0.18, "rev-vdW-DF2": -0.06, "RPBE": 0.04, "HSE06-D3(BJ)": -0.28, "ωB97M-V": -0.2}, {"member": "SiCl₃(CH₃)", "note": "F* + SiCl₃(CH₃) → Cl* + SiFCl₂(CH₃). The surface after is in the lowest form that was found with the ligand on that atom, and not the path's own. Its own record lists a doubt.", "r²SCAN+rVV10": -0.23, "rev-vdW-DF2": -0.1, "RPBE": 0.0, "HSE06-D3(BJ)": -0.32, "ωB97M-V": -0.25}, {"member": "SiCl₄", "note": "F* + SiCl₄ → Cl* + SiFCl₃. Its own record lists a doubt.", "r²SCAN+rVV10": -0.25, "HSE06-D3(BJ)": -0.34, "rev-vdW-DF2": -0.12, "RPBE": -0.02, "ωB97M-V": -0.27}, {"member": "SiFCl₃", "note": "F* + SiFCl₃ → Cl* + SiF₂Cl₂. Its own record lists a doubt.", "r²SCAN+rVV10": -0.26, "HSE06-D3(BJ)": -0.36, "rev-vdW-DF2": -0.13, "RPBE": -0.02, "ωB97M-V": -0.28}, {"member": "SiF₂Cl₂", "note": "F* + SiF₂Cl₂ → Cl* + SiF₃Cl. Its own record lists a doubt.", "r²SCAN+rVV10": -0.27, "HSE06-D3(BJ)": -0.38, "rev-vdW-DF2": -0.14, "RPBE": -0.02, "ωB97M-V": -0.29}, {"member": "SiF₃Cl", "note": "F* + SiF₃Cl → Cl* + SiF₄. Its own record lists a doubt.", "r²SCAN+rVV10": -0.27, "HSE06-D3(BJ)": -0.39, "rev-vdW-DF2": -0.15, "RPBE": -0.02, "ωB97M-V": -0.29}, {"member": "SiHCl(CH₃)₂", "note": "F* + SiHCl(CH₃)₂ → Cl* + SiHF(CH₃)₂. The surface after is in the lowest form that was found with the ligand on that atom, and not the path's own. Its own record lists a doubt.", "r²SCAN+rVV10": -0.1, "rev-vdW-DF2": 0.0, "RPBE": 0.12, "HSE06-D3(BJ)": -0.2, "ωB97M-V": -0.13}, {"member": "SiHCl₃", "note": "F* + SiHCl₃ → Cl* + SiHFCl₂. Its own record lists a doubt.", "r²SCAN+rVV10": -0.22, "HSE06-D3(BJ)": -0.32, "rev-vdW-DF2": -0.1, "RPBE": 0.02, "ωB97M-V": -0.24}, {"member": "SiH₂Cl₂", "note": "F* + SiH₂Cl₂ → Cl* + SiH₂FCl. Its own record lists a doubt.", "r²SCAN+rVV10": -0.16, "HSE06-D3(BJ)": -0.26, "rev-vdW-DF2": -0.05, "RPBE": 0.07, "ωB97M-V": -0.19}], "agreement": {"margin": 0.03, "all methods but RPBE": {"on_each_member's_sign": {"agree": 8, "disagree": 0, "too_close_to_tell": 2}, "on_each_pair's_order": {"agree": 32, "disagree": 0, "too_close_to_tell": 13}}, "all methods": {"on_each_member's_sign": {"agree": 0, "disagree": 4, "too_close_to_tell": 6}, "on_each_pair's_order": {"agree": 29, "disagree": 0, "too_close_to_tell": 16}}, "rev-vdW-DF2 against r²SCAN+rVV10": {"on_each_member's_sign": {"agree": 8, "disagree": 0, "too_close_to_tell": 2}, "on_each_pair's_order": {"agree": 32, "disagree": 0, "too_close_to_tell": 13}, "mean_difference": 0.12, "mean_absolute_difference_as_percent_of_the_mean_size": 58.8, "mean_absolute_difference_in_changes_between_members_as_percent_of_their_mean_size": 15.7}, "HSE06-D3(BJ) against r²SCAN+rVV10": {"on_each_member's_sign": {"agree": 10, "disagree": 0}, "on_each_pair's_order": {"agree": 33, "disagree": 0, "too_close_to_tell": 12}, "mean_difference": -0.101, "mean_absolute_difference_as_percent_of_the_mean_size": 49.5, "mean_absolute_difference_in_changes_between_members_as_percent_of_their_mean_size": 11.9}, "ωB97M-V against r²SCAN+rVV10": {"on_each_member's_sign": {"agree": 10, "disagree": 0}, "on_each_pair's_order": {"agree": 33, "disagree": 0, "too_close_to_tell": 12}, "mean_difference": -0.023, "mean_absolute_difference_as_percent_of_the_mean_size": 11.3, "mean_absolute_difference_in_changes_between_members_as_percent_of_their_mean_size": 6.1}, "RPBE against r²SCAN+rVV10": {"on_each_member's_sign": {"agree": 0, "disagree": 4, "too_close_to_tell": 6}, "on_each_pair's_order": {"agree": 30, "disagree": 0, "too_close_to_tell": 15}, "mean_difference": 0.232, "mean_absolute_difference_as_percent_of_the_mean_size": 113.7, "mean_absolute_difference_in_changes_between_members_as_percent_of_their_mean_size": 20.3}}}]}